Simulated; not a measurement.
{"formula": "Sb4O7", "space_group": "P-1", "property": "refractive index and optical absorption", "method": {"name": "r²SCAN by independent particles, moved to HSE06's gap, without excitons, local fields, phonons or spin–orbit coupling", "program": "dft", "known_error": "In our tests on 54 crystals with direct gaps over 1.2 eV, it missed the refractive index measured below the gap by 3% on average, while Abbe numbers were about a quarter too high, and absorption near the edge was often only half the measured."}, "notes": ["If p, d or f levels of Sb form a band edge, spin–orbit coupling mixes them, which can brighten a weak or forbidden transition, though not one that parity forbids, and can shrink the spread between polarisations.", "The onsets share the error of HSE06's gap. In our tests on 31 oxides and halides of Zn, Cd, Ga, In, Ge, Sn or Sb, HSE06's gap was nearly always narrower than the measured one, by 0.55 eV on average.", "Coordinates of k are in the reciprocal axes of the conventional cell.", "The remaining notes are on the crystal's structure and ground state.", "The gap in r²SCAN is typically 20 to 30% too narrow, by our tests."], "caution": "The crystal's structure or ground state is in some doubt; see the notes after the results.", "values": {"refractive_index_at_long_wavelengths": 2.16, "electronic_permittivity": 4.67, "refractive_index_at_589_nm": 2.24, "refractive_index_at_589_nm_by_polarisation": {"at 26° from b": 2.18, "at 46° from a": 2.26, "at 33° from c": 2.28}, "birefringence_at_long_wavelengths": 0.082, "birefringence_at_589_nm": 0.094, "abbe_number": 20, "onset_of_direct_absorption_at_1_per_μm_eV": 3.89, "onset_above_band_gap_eV": 0.15, "onset_of_direct_absorption_at_10_per_μm_eV": 4.23, "direct_absorption_at_589_nm_per_μm": 0, "efficiency_of_an_ideal_solar_cell_0.5_μm_thick_by_direct_absorption_percent": 0.1}, "structure": {"cell": {"a": 6.633, "b": 7.424, "c": 7.396, "alpha": 68.09, "beta": 85.11, "gamma": 75.57}, "sites": [["Sb", "1a", 0, 0, 0], ["Sb", "1b", 0, 0, 0.5], ["Sb", "2i", 0.2444, 0.5354, 0.399], ["Sb", "2i", 0.2859, 0.5561, 0.8592], ["Sb", "2i", 0.4546, 0.0291, 0.2385], ["O", "2i", 0.0992, 0.712, 0.1505], ["O", "2i", 0.1133, 0.9416, 0.764], ["O", "2i", 0.2098, 0.7478, 0.5179], ["O", "2i", 0.2075, 0.1485, 0.3697], ["O", "2i", 0.2809, 0.0475, 0.0238], ["O", "2i", 0.4812, 0.3236, 0.1151], ["O", "2i", 0.4814, 0.4138, 0.7051]], "relaxed_in": "r²SCAN", "starting_structure": "a guess, made by putting other elements into another crystal's structure, and relaxing or resizing it with learned potentials"}, "ground_state": {"method": "r²SCAN", "program": "dft", "energy_above_hull_meV_per_atom": 44, "magnetic_order": "none"}, "notes_on_the_results": {"notes": ["Every transition is moved up by 0.68 eV, which makes the least direct gap 3.84 eV, as in HSE06. The band gap in HSE06 is 3.74 eV, and without phonons nothing is absorbed between the two.", "The transition across r²SCAN's least direct gap, at a point near k = (0.07, 0.49, 0), is weak: its Kane energy 2|p|²/m is 0.22 eV, as a mean over polarisations. The first transition at that point whose mean Kane energy is 1 eV or more lies 0.44 eV higher.", "Some polarisation reaches 1 per μm at 3.85 eV, and at 4.08 eV all of them do, a spread of 0.23 eV. The first polarisation lies at 38° from a and the last at 30° from b, 84° apart.", "Up to 11 eV, the mean ε₂, smoothed, has a peak of 5.5 at 6.4 eV.", "The remaining notes are on the crystal's structure and ground state.", "Learned potentials relaxed some other structures of this formula and put them higher, and DFT didn't calculate them, so one may still be lower."]}, "run_times": {"this_property": ["HSE06 single point with band energies (22 atoms, 18 k-points, bands at 9 k-points): 33 s on 16 vCPUs (AMD EPYC).", "r²SCAN single point with independent-particle optics, 2 runs (22 atoms, 60 k-points): 18 s (1 k-point for the optics, 36 empty bands) and 4.7 min (69 empty bands) on 16 vCPUs (AMD EPYC).", "Together these used 88 vCPU-minutes."]}}